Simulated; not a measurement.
{"formula": "K2(OH)Br", "space_group": "P2_1/m", "property": "lattice thermal conductivity", "of": {"temperature_K": 600}, "method": {"name": "the phonons' Boltzmann equation with three-phonon, four-phonon and isotope scattering, and wave-like tunnelling between branches, on forces from r²SCAN", "program": "The DFT code, phono3py 4.13 and FourPhonon 1.3, with our own scripts for the force constants", "known_error": "In our tests near 300 K, some in PBEsol, crystals that were too anharmonic for this method or had imaginary modes came out at 0.3 to 4 times the measured value."}, "notes": ["The crystal is taken as perfectly ordered, and any mixing of its elements on one kind of site, as in a solid solution, would usually lower the conductivity, and greatly if their masses differ widely.", "An element's sites are numbered in the order in which the structure lists them.", "Wavevectors q are in the reciprocal axes of the conventional cell.", "The remaining notes are on the crystal's structure and ground state.", "The gap in r²SCAN is typically 20 to 30% too narrow, by our tests."], "caution": "Some of these results are doubtful; see the notes after them.", "values": {"conductivity_W_per_m_K": null}, "structure": {"cell": {"a": 6.71, "b": 4.248, "c": 8.47, "beta": 108.15}, "sites": [["K", "2e", 0.205, 0.25, 0.3818], ["K", "2e", 0.2098, 0.25, 0.966], ["O", "2e", 0.8135, 0.25, 0.8281], ["H", "2e", 0.6622, 0.25, 0.7887], ["Br", "2e", 0.6784, 0.25, 0.3]], "relaxed_in": "r²SCAN", "starting_structure": "a calculated one from the Materials Project"}, "ground_state": {"method": "r²SCAN", "program": "dft", "energy_above_hull_meV_per_atom": 3, "magnetic_order": "none"}, "notes_on_the_results": {"notes": ["The conductivity isn't settled, since in displacements as large as thermal motion's at 600 K the cubic forces are 45.4% of the harmonic ones, and we trust force constants of the lattice at rest only up to 30%. The fitted force constants give no imaginary phonon.", "The calculation gives its phonons a mean width of 32.1% of their frequencies, counting none as over 100%, which is too wide for the method, whose limit is 8%. That width may be the method's error, since the crystal has stiff bonds, with phonons up to 3762 cm⁻¹, and where such bonds swing, as in a molecular ion, this method can overstate four-phonon scattering. Without four-phonon scattering, whose calculated rates are unsure once they are so high, the mean width would be 5.6%. The solution itself came to 0.71 W/(m K), as a mean over directions. That and the figures below may be far off, and count as no values. In our tests, crystals that were too anharmonic mostly came out at 0.4 to 0.9 times their measured conductivities, but CuI at 4 times. The force constants were fitted to the forces in 142 randomly displaced supercells, with Born charges found by perturbation theory with r²SCAN.", "By direction, the solution came to 1.00 W/(m K) along a, 0.59 along b and 0.47 along c, and its principal values are 0.47, 0.59 and 1.08. The lowest lies 2° from c.", "The heat capacity is 1.64 MJ/(m³ K). In displacements as large as classical thermal motion's, the cubic forces are 45% of the harmonic ones. The strongest bonds set that figure, which says little of a loosely held atom. Over all the modes, most of which carry little heat, the phonons' widths are on average 32.1% of their frequencies, and would be 5.6% without four-phonon scattering. Four-phonon collisions make 44% of the scattering of those that carry the heat.", "Half of the heat is carried by phonons below 36 cm⁻¹, and nine tenths below 113, in a spectrum that reaches 3762 and whose widest gap runs from 602 to 3761. Half is carried by free paths of over 2.7 nm, in modes that hold 1.1% of the heat capacity. Half is carried by phonons that are faster than 1.9 km/s, and half by those that live longer than 1.3 ps. These medians follow whichever modes still carry the heat, so more scattering can raise them. Those figures are of the mean over directions. In the worst one, half of the heat is carried by modes that hold 0.43% of the heat capacity, and the carriers' velocities have a median component that way of 1.5 km/s, and their lifetimes a median of 1.5 ps. In the best, those are 0.39%, 1.4 km/s and 1.5 ps.", "By frequency, in steps of 20 cm⁻¹ from zero, the shares of the heat are 23, 32, 18, 10, 5, 4, 2, 1, 0 and 0%, with 5% above 200. By branch, counted from the lowest at each wavevector, the first 6 carry 26, 23, 21, 4, 3 and 3%, and the other 24 together 19%.", "These are the 8 modes with the largest shares of the heat on this mesh of 945 wavevectors, each with its number of equivalent wavevectors, its frequency, speed and lifetime, and their joint share: branch 2 at q = (0, 1/15, 1/7), ×4, 15 cm⁻¹, 1.9 km/s, 20 ps, 3.1%; branch 3 at q = (0, 1/15, 0), ×2, 20 cm⁻¹, 3.8 km/s, 8.8 ps, 3.0%; branch 1 at q = (1/9, 1/15, −1/7), ×4, 16 cm⁻¹, 1.9 km/s, 17 ps, 2.5%; branch 1 at q = (1/9, 0, 0), ×2, 8 cm⁻¹, 1.4 km/s, 47 ps, 2.3%; branch 3 at q = (0, 0, 1/7), ×2, 22 cm⁻¹, 3.6 km/s, 6.6 ps, 2.2%; branch 3 at q = (1/9, 1/15, 0), ×4, 25 cm⁻¹, 3.1 km/s, 4.9 ps, 2.0%; branch 1 at q = (0, 1/15, 0), ×2, 8 cm⁻¹, 1.5 km/s, 37 ps, 1.9%; branch 3 at q = (1/9, 0, −1/7), ×2, 23 cm⁻¹, 3.4 km/s, 5.7 ps, 1.7%. The modes nearest Γ also stand for the longer waves that the mesh misses, so their shares, and those of the lowest frequencies, depend on the mesh. The four-phonon rates are sampled at random, so the lifetime and share of a mode that is scattered mostly that way can be far off.", "It would be 59% higher without four-phonon scattering, the same with one isotope of each element, and the same by relaxation times, which treat every collision as resisting the flow. Tunnelling between modes gives 61% of it, or 0.43 W/(m K), which is left out of the shares of the heat above. Our own correction for the longest sound waves, which phono3py's mesh samples poorly, gives 5% of the conductivity. In grains of 100 nm, whose walls scatter every phonon, it is 0.69 W/(m K), or 97% as much. That includes 0.43 W/(m K) of tunnelling, which was calculated again with the walls' scattering added to the modes' widths. Of the heat in those grains, tunnelling aside, half is carried below 39 cm⁻¹ and nine tenths below 116, and the lowest three branches carry 67%. With tunnelling, the conductivity within such a grain is 0.98 W/(m K) along a, 0.56 along b and 0.45 along c. Tunnelling isn't calculated again for the mean values without four-phonon scattering and with one isotope of each element, but is held at 0.43 W/(m K).", "By the fitted force constants, the lowest optical mode at Γ is 50 cm⁻¹, moving the atoms mostly along b, with 80% of its kinetic energy on Br and 18% on K (12% on K1); and the lowest mode of the waves that double the cell, at q = (1/2, 0, 0), is 28 cm⁻¹, moving the atoms mostly along b, with 49% of its kinetic energy on Br and 44% on K (22% on K1 and 22% on K2). Under 40 cm⁻¹ the fit can be off by tens of cm⁻¹, and can hide a weak instability. A mode can be low because its atoms are heavy, so these shares needn't show which atom is held most loosely.", "At 600 K its phonons are strongly damped. Heat then also shifts their frequencies, which is left out, and can change the value by a third or more. The widths and the four-phonon share may be too high, and the conductivity too low, since the crystal has stiff bonds, with phonons up to 3762 cm⁻¹, and where such bonds swing, as in a molecular ion, this method can overstate four-phonon scattering. Hydrogen's zero-point motion is large, and its effect on the force constants is left out. In our test, r²SCAN gave LiH 1.5 times its measured conductivity, and NaH 3 times a pressed pellet's.", "A separate calculation of its harmonic spectrum, by frozen waves, found no imaginary mode at its own wavevectors."]}, "run_times": {"this_property": ["Drawing of randomly displaced supercells: 1 s on 4 vCPUs (AMD EPYC).", "r²SCAN single point, 120 runs: from 8 s (30 atoms, 4 k-points) to 25 s (50 atoms, 4 k-points) on 4 vCPUs (AMD EPYC), summing to 31 min.", "r²SCAN single point, 26 runs: from 7 s (40 atoms, 2×2×2 k-mesh) to 14 s (50 atoms, 6 k-points) on 16 vCPUs, summing to 4.1 min.", "r²SCAN DFPT permittivity and Born charges with their ground state (10 atoms, 36 k-points, further k-points of its own for the field's response): 11 s on 16 vCPUs (AMD EPYC).", "phono3py and FourPhonon, phonon Boltzmann transport with three-phonon scattering and randomly sampled four-phonon processes, after a fit of force constants to given forces (10 atoms, 945 three-phonon q-points): 5.0 min on 16 vCPUs (Intel Xeon).", "Together these used 4.6 vCPU-hours."]}}